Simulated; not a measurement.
{"formula": "Li4Au2ZnSn", "space_group": "P-4m2", "property": "relaxed structure and formation energy", "method": {"name": "r²SCAN", "program": "our DFT code", "known_error": "On alloys and other crystals with few anions or none in our tests, it missed measured formation enthalpies by 0.05 eV per atom and volumes by 1.5% on average. Its competing phases and elements may have used any of our builds. Put on one zero, their energies agreed within 0.13 meV per atom in nine of ten, but about one magnetic run in fifty ended in another state."}, "notes": ["A learned potential took the relaxation's first steps, and DFT finished it. No distortion of lower symmetry was looked for, except any that an order of spins or orbitals brings, so the crystal may be unstable against one.", "The values with spin–orbit coupling rest on a further run, with no atom moved. All the others leave it out. In our tests on six compounds, our DFT code and VASP differed by 0.01 eV per atom on average in the coupling's effect on the formation energy.", "The hull is built from a list of measured and predicted phases of these elements, in the same method. Most of those were relaxed by a learned potential and then loosely by DFT, which in a few left the potential's cell as it was.", "In our tests the cohesive energies of 22 transition metals missed by 0.4 eV per atom on average, and a compound carries its elements' errors in proportion.", "The states at the Fermi level are averaged over about 0.1 eV.", "A label such as Li1 counts that element's sites, in the structure's order.", "The formation energy is relative to bcc Li, fcc Au, hcp Zn and grey Sn.", "Our list of phases has no other structure of this formula, so none was compared.", "r²SCAN puts grey tin, the reference for Sn, about 0.1 eV per atom too far below white tin, the metal (against the real difference in Mehl et al., arXiv:2010.07168). So a metal's formation energy can be about 0.1 eV too high for each Sn atom, as our fit to measured intermetallics also finds, with a wide scatter. That changes its energy above the hull only where elemental Sn is a competing phase."], "structure": {"cell": {"a": 4.428, "c": 6.457}, "sites": [["Li", "1a", 0, 0, 0], ["Li", "1c", 0.5, 0.5, 0.5], ["Li", "2g", 0, 0.5, 0.2215], ["Au", "2g", 0, 0.5, 0.7677], ["Zn", "1b", 0.5, 0.5, 0], ["Sn", "1d", 0, 0, 0.5]], "relaxed_in": "r²SCAN", "before_relaxation": {"source": "a calculated one from the Open Quantum Materials Database", "space_group": "P-4m2", "cell": {"a": 4.486, "c": 6.379}, "sites": [["Li", "1a", 0, 0, 0], ["Li", "1c", 0.5, 0.5, 0.5], ["Li", "2g", 0, 0.5, 0.2243], ["Au", "2g", 0, 0.5, 0.7673], ["Zn", "1b", 0.5, 0.5, 0], ["Sn", "1d", 0, 0, 0.5]]}}, "values": {"formation_energy_eV_per_atom": -0.491, "energy_above_hull_meV_per_atom": 4, "cohesive_energy_eV_per_atom": 2.73, "band_gap_eV": 0.0, "states_at_fermi_level_per_eV_per_atom": 0.3, "unenhanced_sommerfeld_coefficient_mJ_per_K2_per_mol_of_atoms": 0.7, "density_g_per_cm3": 7.94, "volume_Å3_per_atom": 15.83, "magnetic_order": "none", "formation_energy_with_spin_orbit_eV_per_atom": -0.502, "band_gap_with_spin_orbit_eV": 0.0, "states_at_fermi_level_with_spin_orbit_per_eV_per_atom": 0.29, "dimensions_of_bonding": 3, "is_polar": false, "nearest_neighbours_Å": {"Li–Li": 2.64, "Li–Zn": 2.64, "Li–Au": 2.67, "Au–Sn": 2.81}, "neighbours": {"Li1": "4 Li at 2.64 Å, 4 Au at 2.67 Å, 4 Zn at 3.13 Å and 2 Sn at 3.23 Å", "Li2": "4 Au at 2.81 Å, 4 Li at 2.85 Å, 4 Sn at 3.13 Å and 2 Zn at 3.23 Å", "Li3": "4 Li (2 at 2.64 and 2 at 2.85 Å), 2 Zn at 2.64 Å, 2 Sn at 2.85 Å and 5 Au (1 at 2.93 and 4 at 3.13 Å)", "Au": "9 Li at 2.67 to 3.13 Å, 2 Zn at 2.67 Å and 2 Sn at 2.81 Å", "Zn": "10 Li (4 at 2.64, 4 at 3.13 and 2 at 3.23 Å) and 4 Au at 2.67 Å", "Sn": "4 Au at 2.81 Å and 10 Li (4 at 2.85, 4 at 3.13 and 2 at 3.23 Å)"}, "lowest_mixture_of_other_formulas": [{"formula": "Li2AuSn", "space_group": "F-43m", "share_of_atoms": 0.5, "formation_energy_eV_per_atom": -0.548, "structure_is_from": "the Materials Project"}, {"formula": "Li2AuZn", "space_group": "F-43m", "share_of_atoms": 0.5, "formation_energy_eV_per_atom": -0.442, "structure_is_from": "Alexandria"}], "energy_above_that_mixture_meV_per_atom": 4}, "notes_on_the_results": {"notes": ["The relaxed crystal is itself among the listed phases, one from OQMD.", "No lower state came from starting with parallel spins."]}, "run_times": {"relaxation_and_ground_state": ["The learned potential PET-MAD, first guess at the structure, which DFT may not use (8 atoms): 18 s on 4 vCPUs (Intel Xeon).", "Our DFT code, r²SCAN single point, 5 runs (8 atoms): from 13 s (256 k-points, light settings) to 28 s (720 k-points) on 4 vCPUs (Intel Xeon), summing to 99 s.", "Our DFT code, r²SCAN relaxation (8 atoms, 294 k-points, 4 steps): 22 s on 4 vCPUs (Intel Xeon).", "Our DFT code, r²SCAN relaxation (8 atoms, 720 k-points, 4 steps): 7 s on 16 vCPUs (AMD EPYC).", "Our DFT code, r²SCAN single point with band energies (8 atoms, 384 k-points, bands at 179 k-points): 32 s on 4 vCPUs (Intel Xeon).", "Our DFT code, r²SCAN single point with density of states (8 atoms, 245 k-points, 1,960-point k-mesh for the density of states): 25 s on 4 vCPUs (Intel Xeon).", "Our DFT code, r²SCAN+SOC single point with density of states (8 atoms, 245 k-points, 1,960-point k-mesh for the density of states): 25 s on 16 vCPUs (Intel Xeon).", "Together these used 22 vCPU-minutes."]}}